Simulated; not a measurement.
{"formula": "BaZr(PO4)2", "space_group": "C2/m", "property": "quasiparticle band gap", "method": {"name": "G₀W₀ from r²SCAN, without phonons or spin–orbit coupling, but for the values that name the coupling", "program": "dft", "known_error": "In our tests on 47 oxides of early transition metals, G₀W₀ from r²SCAN was nearly always too wide: by 0.3 eV on average against ten band gaps, and by 1.2 against 37 edges of absorption. With Ti, V or Cr that is probably partly because our basis is incomplete."}, "notes": ["For the gap with spin–orbit coupling, each band edge is moved as the coupling moves it in r²SCAN.", "Excitons absorb light below this gap: by some tens of meV in a covalent semiconductor, by up to several tenths of an eV in an oxide, and by 1 to 4 eV where molecular ions or separate groups, such as NO₂⁻ or VO₄³⁻, hold them.", "The DFT code gives the quasiparticle levels, and our own scripts extrapolate them in plane waves and k-points and interpolate them onto a denser mesh of k-points.", "Coordinates of k are in the reciprocal axes of the conventional cell."], "structure": {"cell": {"a": 8.564, "b": 5.334, "c": 7.911, "beta": 93.41}, "sites": [["Ba", "2a", 0, 0, 0], ["Zr", "2c", 0, 0, 0.5], ["P", "4i", 0.3638, 0, 0.7209], ["O", "4i", 0.2287, 0, 0.5846], ["O", "4i", 0.3125, 0, 0.9003], ["O", "8j", 0.0351, 0.2645, 0.3093]], "relaxed_in": "r²SCAN", "starting_structure": "a calculated one from the Materials Project"}, "values": {"band_gap_eV": 7.55, "gap_type": "indirect, but nearly direct", "valence_top_at": "zone-boundary point k = (0, 0, 0.5)", "conduction_bottom_at": "Γ", "least_direct_gap_eV": 7.6, "least_direct_gap_at": "near k = (0.17, 0, −0.17)", "numerical_error_eV": 0.08, "quasiparticle_weight_at_valence_top": 0.79, "quasiparticle_weight_at_conduction_bottom": 0.82, "gap_between_the_same_states_in_r²SCAN_eV": 4.97, "gap_between_the_same_states_with_bare_exchange_eV": 16.2, "band_gap_with_spin_orbit_eV": 7.55, "least_direct_gap_with_spin_orbit_eV": 7.59}, "ground_state": {"method": "r²SCAN", "program": "dft", "energy_above_hull_meV_per_atom": 0, "band_gap_eV": 4.97, "magnetic_order": "none"}, "notes_on_the_results": {"notes": ["Other k-points, in another valley or along a flat band, lie so near an edge in energy that whether the gap is direct is too close to tell. Taken at face value, the valence band is 0.01 eV lower at a point near k = (0.28, 0, −0.28) than at the zone-boundary point k = (0, 0, 0.5), and the conduction band is 0.04 eV higher at the zone-boundary point k = (1, 0, 0) than at Γ.", "On 36 k-points, with the screening and the empty bands cut off at 100 eV, G₀W₀'s gap is an unconverged 7.17 eV. Extrapolating the mesh, from 18 and 36 points, changes that by −0.02 eV. Extrapolating the basis, by runs with harder PAW files and cutoffs of up to 260 eV on a coarser mesh, and by a remainder that is fitted to higher cutoffs in small cells, changes it by +0.39 eV. The numerical error is about ±0.08 eV, mostly from the basis.", "Leaving out phonons usually makes so wide a gap wider than the real one, but G₀W₀ itself can fall short here, and the two errors then partly cancel: against measured gaps with the phonons' narrowing removed, G₀W₀ from r²SCAN was 0.3 eV too narrow in MgO and 0.9 in LiF.", "Spin–orbit coupling changes r²SCAN's gap by under 0.02 eV."]}, "run_times": {"this_property": ["G₀W₀@r²SCAN quasiparticle energies with their ground state, 5 runs (12 atoms): from 7 s (3 k-points, 450 bands, 100 eV screening cutoff) to 35 s (3 k-points, 1,757 bands, 260 eV screening cutoff) on 4 vCPUs (AMD EPYC), summing to 90 s.", "G₀W₀@r²SCAN quasiparticle energies with their ground state (12 atoms, 36 k-points, 450 bands, 100 eV screening cutoff): 15 s on 16 vCPUs (AMD EPYC).", "r²SCAN single point with band energies, 2 runs (12 atoms, 48 k-points): 8 s (bands at 1 k-point) and 9 s (bands at 15 k-points) on 4 vCPUs (AMD EPYC).", "r²SCAN+SOC single point with band energies (12 atoms, 48 k-points, with a search for the band edges over many further k-points): 13 s on 16 vCPUs (AMD EPYC).", "Together these used 15 vCPU-minutes."]}}